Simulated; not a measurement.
{"formula": "V5Se2S2", "space_group": "C2/m", "property": "band gap", "method": {"name": "HSE06, without phonons or spin–orbit coupling", "program": "dft", "known_error": "In our tests on 44 magnetic insulators of 3d metals, HSE06 missed the measured gap, mostly an edge of absorption, by 0.7 eV on average, and was usually too wide."}, "notes": ["Whether the gap is direct is judged in the zone of the magnetic cell, which is twice as large as the crystal's primitive cell and folds its bands.", "HSE06 can open a false gap in a magnetic chalcogenide, pnictide or intermetallic compound of V, Cr, Fe, Co or Ni that is really a metal, or make a real gap far too wide: in one of our tests three times the measured one.", "The remaining notes are on the crystal's structure and ground state.", "r²SCAN can give a metal moments that are too large, or that the real one lacks, and can choose the wrong order.", "r²SCAN's large moments on V made several metals' volumes over 5% too large in our tests."], "caution": "The crystal's structure or ground state is in some doubt; see the notes after the results.", "structure": {"cell": {"a": 12.967, "b": 3.516, "c": 9.103, "beta": 133.08}, "sites": [["V", "2a", 0, 0, 0], ["V", "4i", 0.3112, 0, 0.6975], ["V", "4i", 0.3813, 0, 0.0777], ["Se", "4i", 0.0626, 0, 0.3463], ["S", "4i", 0.2564, 0, 0.1873]], "relaxed_in": "r²SCAN", "starting_structure": "a calculated one, made by putting other elements into a structure from the Materials Project or the Crystallography Open Database and relaxing it with the learned potential PET-OMat"}, "values": {"band_gap_eV": 1.34, "gap_type": "indirect", "least_direct_gap_eV": 1.4}, "ground_state": {"method": "r²SCAN", "program": "dft", "energy_above_hull_meV_per_atom": 83, "band_gap_eV": 0.0, "magnetic_order": "antiferromagnetic"}, "notes_on_the_results": {"notes": ["The structure was relaxed as a metal's, since r²SCAN leaves it no gap.", "The remaining notes are on the crystal's structure and ground state.", "The ground state's bands, in r²SCAN, touch or overlap only slightly, and that functional can close a real gap."]}, "run_times": {"this_property": ["HSE06 single point with band energies (18 atoms, 70 k-points, bands at 8 k-points, spin-polarised): 90 s on 16 vCPUs (AMD EPYC)."]}}